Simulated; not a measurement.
{"formula": "CaAuInGa", "space_group": "Cmc2_1", "property": "Bader charges", "method": {"name": "r²SCAN, with Bader's analysis of the density", "program": "our DFT code", "known_error": "In our tests on over 100 crystals, our DFT code's and VASP's mean charges of an element differed by 0.01 e in the median, and by about 0.3 e at most, in perchlorates, where our DFT code's match a calculation with all the electrons."}, "notes": ["A Bader charge is not an oxidation state: in a salt it's usually smaller, and in an alloy it also counts how the atoms share the space.", "Our own script averages the atoms' charges, and gives any maximum of the density on a bond between two like atoms of a non-metal or metalloid to those atoms.", "Electrons between the atoms, as in an electride, count as an atom's unless the density has a maximum there.", "The values leave out spin–orbit coupling."], "caution": "The crystal's structure or ground state is in some doubt; see the notes after the results.", "values": {"mean_charges_e": {"Ca": 1.39, "Au": -1.33, "In": 0.02, "Ga": -0.08}, "mean_basin_volumes_Å3": {"Ca": 14.1, "Au": 27.7, "In": 24.5, "Ga": 20.1}}, "structure": {"cell": {"a": 4.546, "b": 10.613, "c": 7.164}, "sites": [["Ca", "4a", 0, 0.0851, 0], ["Au", "4a", 0, 0.2047, 0.4749], ["In", "4a", 0, 0.3804, 0.1792], ["Ga", "4a", 0, 0.357, 0.7839]], "relaxed_in": "r²SCAN", "starting_structure": "a calculated one from the Open Quantum Materials Database"}, "ground_state": {"method": "r²SCAN", "program": "our DFT code", "energy_above_hull_meV_per_atom": 22, "magnetic_order": "none"}, "notes_on_the_results": {"notes": ["The remaining notes are on the crystal's structure and ground state.", "Another structure of this formula, one from OQMD in space group C2/m, lies 21 meV per atom below the crystal."]}, "run_times": {"this_property": ["Our DFT code, r²SCAN single point with Bader charges (8 atoms, 576 k-points): 41 s on 4 vCPUs (AMD EPYC)."]}}